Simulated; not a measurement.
{"formula": "LiVMoO6", "space_group": "Cm", "property": "band gap", "method": {"name": "HSE06, without phonons or spin–orbit coupling, but for the values that name the coupling", "program": "dft"}, "notes": ["HSE06's band edges were sought on its k-mesh, at points where the ground state's bands lie at or near their edges, and where its own levels pointed to a narrower gap. So a place that symmetry doesn't fix is usually taken from those bands, and is only rough.", "Coordinates of k are in the reciprocal axes of the conventional cell."], "values": {"band_gap_eV": 4.19, "gap_type": "indirect, but nearly direct", "valence_top_at": "zone-boundary point k = (0.5, 0.5, −0.5)", "conduction_bottom_at": "near k = (0.53, 0.4, −0.61)", "least_direct_gap_eV": 4.21, "least_direct_gap_at": "near k = (0.5, 0.43, −0.56)", "band_gap_with_spin_orbit_eV": 4.16}, "structure": {"cell": {"a": 9.334, "b": 3.628, "c": 6.659, "beta": 111.86}, "sites": [["Li", "2a", 0, 0, 0], ["V", "2a", 0.2105, 0, 0.6869], ["Mo", "2a", 0.8356, 0, 0.3796], ["O", "2a", 0.0456, 0, 0.7294], ["O", "2a", 0.3325, 0, 0.4698], ["O", "2a", 0.3503, 0, 0.9207], ["O", "2a", 0.6821, 0, 0.1404], ["O", "2a", 0.7175, 0, 0.5991], ["O", "2a", 0.9951, 0, 0.306]], "relaxed_in": "r²SCAN", "starting_structure": "a calculated one from the Materials Project"}, "ground_state": {"method": "r²SCAN", "program": "dft", "energy_above_hull_meV_per_atom": 11, "band_gap_eV": 3.08, "magnetic_order": "none"}, "notes_on_the_results": {"notes": ["At their nearest, the two edges' k-points lie 0.20 Å⁻¹ apart.", "The gap with spin–orbit coupling is HSE06's, less the 0.03 eV that the coupling takes from the gap in r²SCAN on this structure."], "on_the_method": {"known_error": "In our tests on 35 oxides of early transition metals to which it gave over 4 eV, HSE06's gap was always wider than the measured one, mostly an edge of absorption, by 1.0 eV on average."}}, "run_times": {"this_property": ["HSE06 single point with band energies (9 atoms, 50 k-points, bands at 10 k-points): 20 s on 16 vCPUs (AMD EPYC).", "r²SCAN+SOC single point with band energies (9 atoms, 100 k-points, with a search for the band edges over many further k-points): 11 s on 16 vCPUs (AMD EPYC).", "Together these used 8.3 vCPU-minutes.", "Of these, the runs added for a study of the band edges with spin–orbit coupling (methods run: r²SCAN+SOC) used 2.9 vCPU-minutes.", "A calculation may also rest on runs that weren't added for it."]}}